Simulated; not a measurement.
{"formula": "Ba2Cu3O4Cl2", "space_group": "I4/mmm", "property": "sound speeds, the Debye temperature, and rough estimates of the thermal conductivity", "method": {"name": "Christoffel's equation for sound, starting from the crystal as relaxed in BEEF-vdW", "program": "VASP 6.6.1", "run_in": "BEEF-vdW", "by_quantity": ["Debye temperature, longitudinal speed of sound, transverse speed of sound: BEEF-vdW, from the elastic constants"], "in_general": "The elastic constants, from strained cells in the ground state's own method, give the speeds and the Debye temperature. Cahill's model gives the conductivity of a glass, and Slack's formula a rough one for the crystal, with no scattering calculated and the anharmonicity guessed from Poisson's ratio. In our test on 51 measured crystals, with r²SCAN's elastic constants, Slack's was typically off by a factor of 2.6, either way. The ground state's own program gives the stresses. Our own scripts fit the elastic constants to them, and apply the published formulas.", "caveats": ["The ground state's runs didn't search the filling of the open d or f shell, so a state of lower energy, perhaps with a gap, may have been missed."]}, "structure": {"cell": {"a": 5.591, "c": 14.465}, "sites": [["Ba", "4e", 0, 0, 0.3624], ["Cu", "2a", 0, 0, 0], ["Cu", "4c", 0, 0.5, 0], ["O", "8h", 0.2462, 0.2462, 0], ["Cl", "4d", 0, 0.5, 0.25]], "relaxed_in": "BEEF-vdW", "starting_structure": "a measured one from the Crystallography Open Database"}, "values": {"longitudinal_sound_speed_of_a_polycrystal_in_km/s": 4.1, "shear_sound_speed_of_a_polycrystal_in_km/s": 2.18, "Debye_mean_of_the_sound_speeds_in_km/s": 2.29, "highest_sound_speed_in_any_direction_in_km/s": 5.72, "lowest_sound_speed_in_any_direction_in_km/s": 1.73, "acoustic_impedance_of_a_polycrystal_in_MRayl": 18.1, "Debye_temperature_from_the_elastic_constants_in_K": 249, "least_lattice_thermal_conductivity_at_300_K_by_Cahill's_model_in_W/(m_K)": 0.59, "lattice_thermal_conductivity_at_300_K_by_Slack's_formula_in_W/(m_K)": null}, "notes_on_the_results": {"notes": ["Sound, from the elastic constants by VASP's BEEF-vdW: in a polycrystal 4.10 km/s lengthwise and 2.18 in shear, from a bulk modulus of 46.0 GPa, a shear modulus of 21.0 GPa and a density of 4.41 g/cm³. Its acoustic impedance is 18.1 MRayl.", "The three waves' speeds in km/s are 5.72, 2.22 and 1.73 along a; 2.79, 1.73 and 1.73 along c. Over all directions they range from 1.73 to 5.72.", "Debye temperature: 249 K, from a mean speed of 2.29 km/s, which is over the single crystal's directions and weights the slowest waves most.", "Cahill's model gives 0.59 W/(m K) at 300 K for the conductivity that its lattice would have as a glass, which is roughly the least that it could have.", "In BEEF-vdW it is a metal, whose electrons carry and scatter heat, so Slack's estimate is left out."]}, "run_times": {"this_calculation": ["The learned potential PET-OMat, finite-difference Hessian to precondition DFT's relaxation, 5 runs (11 atoms): 7 to 8 s each on 4 vCPUs (Intel Xeon), summing to 36 s.", "VASP, BEEF-vdW relaxation in a fixed cell for the elastic constants, 5 runs (11 atoms, 11×11×11 k-mesh, spin-polarised): from 17 min to 1.8 h (both of those: 3 steps) on 16 vCPUs, summing to 6.4 h.", "Together these used 102 vCPU-hours."]}}